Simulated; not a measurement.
{"formula": "AgAu4Zn7", "space_group": "P-1", "property": "Mössbauer parameters", "of": {"nucleus": "197Au"}, "method": {"name": "r²SCAN", "program": "dft", "known_error": "Those of linear gold(I) were 11 to 38% too small, and those of square-planar gold(III) up to 1.9 mm/s off, most of all where the measured one is near zero."}, "notes": ["Spin–orbit coupling is left out, which can move the gradients at and beside Au. In our tests it moved some heavy elements' by next to nothing, and Bi's in Bi₂Se₃ by over half."], "values": {"sites": {"Au1": {"isomer_shift_mm_per_s": null, "quadrupole_splitting_mm_per_s": 1.21, "Vzz_1e21_V_per_m2": 11.0, "asymmetry": 0.44, "Vzz_axis": "at 81° to its shortest bond (to Zn)"}, "Au2": {"isomer_shift_mm_per_s": null, "quadrupole_splitting_mm_per_s": -1.23, "Vzz_1e21_V_per_m2": -11.2, "asymmetry": 0.51, "Vzz_axis": "at 30° to its shortest bond (to Zn)"}}}, "structure": {"cell": {"a": 4.933, "b": 5.08, "c": 7.93, "alpha": 95.5, "beta": 96.5, "gamma": 96.98}, "sites": [["Ag", "1a", 0, 0, 0], ["Au", "2i", 0.1622, 0.4296, 0.6623], ["Au", "2i", 0.3699, 0.8105, 0.2325], ["Zn", "1c", 0, 0.5, 0], ["Zn", "2i", 0.2352, 0.9109, 0.5509], ["Zn", "2i", 0.2709, 0.312, 0.3413], ["Zn", "2i", 0.4632, 0.7416, 0.914]], "relaxed_in": "r²SCAN", "starting_structure": "a calculated one from the Alexandria database"}, "ground_state": {"method": "r²SCAN", "program": "dft", "energy_above_hull_meV_per_atom": 62, "magnetic_order": "none"}, "notes_on_the_results": {"notes": ["The parameters are for atoms at rest. Velocities are for the γ ray of 77.3 keV. The splitting has the sign of eQVzz, for the ground level's tabulated quadrupole moment Q of +547 mb (Stone, IAEA, INDC(NDS)-0833, 2021). A site's number counts its element's sites in the structure's order.", "At Au1 the isomer shift comes out as +2.14 mm/s.", "At Au2 the isomer shift comes out as +2.28 mm/s.", "By Löwdin's projections in the DFT code, Au1's d orbitals hold 9.78 electrons, and dxy + dx²−y² − (dxz + dyz)/2 − dz² is −0.03, with z along the axis of Vzz; Au2's d orbitals hold 9.77 electrons, and dxy + dx²−y² − (dxz + dyz)/2 − dz² is +0.01, with z along the axis of Vzz. These counts move charge from anions to cations, so they compare only between sites with like neighbours, and to about 0.03 electron. A positive imbalance makes Vzz more positive, but uneven p orbitals, which aren't counted, often outweigh it.", "The isomer shift is against a source in Pt, from the density at the nucleus by a straight line that is fitted to the measured shifts of 12 sites. It misses those by nearly a fifth of their range, so the shift isn't given as a value."]}, "run_times": {"this_property": ["r²SCAN single point with electric field gradients (12 atoms, 1,040 k-points): 61 s on 16 vCPUs (Intel Xeon).", "r²SCAN single point with electric field gradients on a coarser k-mesh as a check (12 atoms, 480 k-points): 83 s on 4 vCPUs (Intel Xeon).", "r²SCAN single point (12 atoms, 480 k-points): 38 s on 16 vCPUs (AMD EPYC).", "Together these used 32 vCPU-minutes."]}}